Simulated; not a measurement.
{"subject": "A step of wet etching: the Si–H bond of Si(SiH₃)F₂–H, attacked in water by peracetic acid, as an oxidant, with 3 further water molecules", "context": "The cluster is a free molecule that stands for one site of silicon, with no lattice to hold it. The etchant is met in mixtures of HF, H₂O₂ and acetic acid. Clusters and etchants are crossed systematically, so this needn't be a workable etch, and one step's rate isn't a film's etch rate.", "cluster_smiles": "F[Si:1](F)([SiH3])[H:2]", "etchant_smiles": "[OH:3][O:4]C(C)=O", "numbered_atoms": "1 is the centre, 2 leaves it, and 3 or an atom like it attacks, and parts from 4. Protons on N, O, S and halogens are free to move, so the names are of the starting forms.", "total_charge": 0, "method": {"search": "A learned potential (OrbMol-v2), with a correction for the solvent that we fitted to DFT, searched at random for the complexes, intermediates and saddles, with protons passing directly or by way of the other molecules. It kept only paths on which the named etchant breaks the named bond, though a water may bind the centre too, and which leave the cluster's other bonds whole. So an attack by another of the molecules, on another bond or on a capping group may be faster. Most of that search ran on a quicker network that we taught to copy the potential, which then refined the lowest. All structures are closed shells, so no path by way of radicals, or of the solid's own electrons and holes, was searched.", "structures_and_vibrations": "B3LYP-D4 in PySCF, in a C-PCM continuum of water with SMD's radii (but at least 2 Å for metals), then converged the lowest candidates, followed each saddle downhill to both its ends by relaxations in short steps, and gave the vibrations, by differences of its forces. Its basis is def2-SVP on H to F, and def2-TZVP on heavier atoms without the main groups' f functions, with diffuse functions on N, chalcogens and halogens. Every structure, vibration and energy here is from DFT or beyond. ", "energies": "Final energies are single points by PySCF, in the def2-TZVPD basis with density fitting, in SMD's continuum of water at 25 °C, with SMD18's radii for Br and I and at least 2 Å for each metal. Elements past Kr have def2's scalar-relativistic core potentials, and there is no other relativity, no spin–orbit coupling and no counterpoise correction. The second continuum is C-PCM, with 1.2 times the van der Waals radii (1.32 Å for H, and at least 2.4 Å for metals) and no surface tensions. The values in a vacuum are on the same structures. There most ions with two or more negative charges don't bind their last electrons, which only the basis holds in. CCSD(T) is a composite estimate of its basis limit in a vacuum, with ωB97M-V's solvation energy added: Hartree–Fock in quadruple zeta, MP2's correlation extrapolated from triple and quadruple zeta (both by PySCF), and Psi4's DLPNO-CCSD(T) less its local MP2 in triple zeta, with its normal cut-offs, but for a tight one on pairs and looser ones on triples. The bases are jun-cc-pV(n+d)Z for H, B to F and Al to Cl, cc-pwCVnZ for the d block, and aug-cc-pwCVnZ less its highest diffuse shell for the heavier p block, with core potentials from Cu on. The d block's outer cores and the heavier p block's d shells are correlated, and other cores are frozen. On 14 small reactions of ours, the local approximation was 0.014 eV (0.6% of their mean size) from canonical CCSD(T) on average, and at most 0.04 eV (3%), and bound every complex a little too weakly.", "charges_and_bond_orders": "Charges, Wiberg's bond orders (both in intrinsic atomic orbitals) and frontier levels are ωB97M-V's in SMD. Atoms are numbered by their lines in that point's own structure, and angles are in degrees.", "free_energies": "A free energy adds to each method's energy the zero-point and thermal terms of a rigid rotor and harmonic oscillator, with Grimme's free-rotor entropy for soft modes, at 1 mol/L. Each state is the lowest arrangement that was found for it, with no symmetry number or entropy of conformers, so values are for one bond. Changes of conformer and of hydrogen bonds, the moves of protons away from an intermediate's centre or within the reactants' and products' complexes, and a metal's uptake of water are all taken to be fast.", "barriers_and_rates": "The barrier is the largest rise in free energy along the path, from the separate reactants, their complex, or any intermediate that is reached before that rise's top. B3LYP-D4, with estimated thermal terms, judges which minima off the path are so reached. But where such a minimum seemed deep enough to raise the barrier, and its way in lay within about 30 kJ/mol of that top, ωB97M-V at 25 °C settles it for all methods. Every method's barrier is along the path that is lowest by ωB97M-V, which needn't be its own lowest. Rates are Eyring's, with no tunnelling or recrossing. The continuum is that of pure water at 25 °C at every temperature, which is a rough stand-in for a hot or concentrated bath, and its own entropy is counted in the energy. Bringing molecules together costs a gas's entropy here, so a barrier from the separate reactants probably grows too fast with temperature, by roughly 15 kJ/mol in 100 K, and these rates give no reliable activation energy."}, "known_errors": "These calculations missed their check against measurements, in every method. On 31 measured rates of molecules in water, ωB97M-V's barriers are 13 kJ/mol (17%) off on average, which is over a hundredfold in rate. It orders 49 of 53 clearly different pairs of molecules' rates rightly, but its differences are about as far off as the measured ones are large. Against 19 etch rates of Si, Ge and their compounds, each taken as one site's barrier, it's 27 kJ/mol (30%) off, and orders only 16 of 21 clear pairs rightly, so it doesn't predict selectivities. Its 22 activation energies are 30 kJ/mol (51%) too low on average. No molecule tested an oxidation, fluoride's attack on Si, or any bond of Si or Ge but Si–O, and nothing tested HfO₂, ZrO₂, a low-k film or any III–V compound but AlN. For Si–Si and Si–H bonds, ωB97M-V's barriers are 4 kJ/mol (5%) off on average against five etch rates of silicon, in baths with no oxidant. In our oxidations by peroxides, ωB97M-V is on average 14 kJ/mol (about 12% of the barrier) above CCSD(T) at 100 highest saddles whose O–O is over 1.7 Å, by up to 49, but on average level with it at 292 shorter ones. So a barrier with a long O–O is probably too high, and its choice between two mechanisms with unlike O–O lengths is unreliable. The products' complex is the lowest oxidised form that was found, which may lie further steps beyond the last saddle. In our own tests, three new searches in place of the one, with an earlier and less thorough way of following them up, moved 102 barriers by 4 kJ/mol (6%) on average, 13 of them by over 10, and by at most 26. Converging and vibrating the structures again in a triple-zeta basis on every atom moved 21 smaller cases' barriers by 1.2 kJ/mol (1.4%) on average, and by at most 4. The forces leave out the grid's response. Adding it, on a finer grid, moved 34 structures' free energies by 0.3 kJ/mol on average (0.4% of a typical barrier), and by at most 3.", "separate_reactants": {"about": "The zero of every level is the cluster alone at 1 mol/L, and the etchant together with its waters at 1 mol/L, each in the continuum.", "cluster": {"centre": "Si2", "centre's_charge": 1.35, "centre's_neighbours": [{"atoms": "Si2–H5", "group": "H, which leaves", "length_ang": 1.476, "bond_order": 0.89, "charge": -0.18}, {"atoms": "Si2–F1", "group": "F", "length_ang": 1.621, "bond_order": 0.63, "charge": -0.59, "hydrogen_bonds_accepted": 0, "angle_from_the_leaving_atom": 107}, {"atoms": "Si2–F3", "group": "F", "length_ang": 1.621, "bond_order": 0.63, "charge": -0.59, "hydrogen_bonds_accepted": 0, "angle_from_the_leaving_atom": 107}, {"atoms": "Si2–Si4", "group": "SiH₃", "length_ang": 2.346, "bond_order": 0.95, "charge": 0.35, "angle_from_the_leaving_atom": 119}], "highest_filled_eV": -10.514, "lowest_empty_eV": 1.002}, "etchant_with_its_waters": {"molecules": "C₂H₄O₃ + 3 H₂O", "highest_filled_eV": -11.032}}, "mechanism": "oxidation in several steps", "lowest_path_found": [{"point": "the reactants' complex", "molecules": "C₂H₄O₃ + Si₂H₄F₂ + 3 H₂O", "free_energy_at_25_C_kJ_per_mol": {"ωB97M-V": 22.2, "PBE0-D3(BJ)": 26.1, "r²SCAN-D4": 22.6, "LC-ωPBE-D3(BJ)": 25.2, "ωB97M-V in C-PCM": 26.9}, "energy_without_thermal_terms_by_ωB97M-V_kJ_per_mol": -33.3, "centre": "Si2", "centre's_charge": 1.31, "centre's_neighbours": [{"atoms": "Si2–H5", "group": "H, which leaves", "length_ang": 1.47, "bond_order": 0.89, "charge": -0.18}, {"atoms": "Si2–F1", "group": "F", "length_ang": 1.623, "bond_order": 0.62, "charge": -0.58, "hydrogen_bonds_accepted": 0, "angle_from_the_leaving_atom": 110}, {"atoms": "Si2–F3", "group": "F", "length_ang": 1.638, "bond_order": 0.59, "charge": -0.6, "hydrogen_bonds_accepted": 0, "angle_from_the_leaving_atom": 103}, {"atoms": "Si2–Si4", "group": "SiH₃", "length_ang": 2.343, "bond_order": 0.95, "charge": 0.35, "angle_from_the_leaving_atom": 122}]}, {"point": "saddle 1", "what": "Between the two ends of its descents, Si2–O6 forms and H17 moves from O6 to O11.", "unstable_mode_per_cm": "423i", "that_mode_mostly_changes": ["O11–H17", "O6–H17"], "free_energy_at_25_C_kJ_per_mol": {"ωB97M-V": 29.6, "PBE0-D3(BJ)": 28.0, "r²SCAN-D4": 20.5, "LC-ωPBE-D3(BJ)": 28.4, "ωB97M-V in C-PCM": 35.9}, "energy_without_thermal_terms_by_ωB97M-V_kJ_per_mol": -18.2, "centre": "Si2", "centre's_charge": 1.31, "centre's_neighbours": [{"atoms": "Si2–H5", "group": "H, which leaves", "length_ang": 1.477, "bond_order": 0.86, "charge": -0.2}, {"atoms": "Si2–F1", "group": "F", "length_ang": 1.678, "bond_order": 0.53, "charge": -0.64, "hydrogen_bonds_accepted": 0, "angle_from_the_leaving_atom": 96}, {"atoms": "Si2–F3", "group": "F", "length_ang": 1.638, "bond_order": 0.6, "charge": -0.6, "hydrogen_bonds_accepted": 0, "angle_from_the_leaving_atom": 115}, {"atoms": "Si2–Si4", "group": "SiH₃", "length_ang": 2.346, "bond_order": 0.94, "charge": 0.32, "angle_from_the_leaving_atom": 125}, {"atoms": "Si2–O6", "group": "OH(O)", "length_ang": 2.08, "bond_order": 0.3, "charge": -0.42, "hydrogen_bonds_accepted": 0, "angle_from_the_leaving_atom": 77}], "other_changing_bonds": [{"atoms": "O6–H17", "length_ang": 1.189, "bond_order": 0.43}, {"atoms": "O11–H17", "length_ang": 1.225, "bond_order": 0.4}]}, {"point": "intermediate 1", "what": "an adduct", "molecules": "Si₂C₂H₇O₃F₂⁻ + H₃O⁺ + 2 H₂O", "free_energy_at_25_C_kJ_per_mol": {"ωB97M-V": 28.5, "PBE0-D3(BJ)": 28.4, "r²SCAN-D4": 19.2, "LC-ωPBE-D3(BJ)": 30.5, "ωB97M-V in C-PCM": 44.1}, "energy_without_thermal_terms_by_ωB97M-V_kJ_per_mol": -29.3, "centre": "Si2", "centre's_charge": 1.31, "centre's_neighbours": [{"atoms": "Si2–H5", "group": "H, which leaves", "length_ang": 1.484, "bond_order": 0.84, "charge": -0.21}, {"atoms": "Si2–F1", "group": "F", "length_ang": 1.668, "bond_order": 0.56, "charge": -0.59, "hydrogen_bonds_accepted": 1, "angle_from_the_leaving_atom": 116}, {"atoms": "Si2–F3", "group": "F", "length_ang": 1.708, "bond_order": 0.49, "charge": -0.65, "hydrogen_bonds_accepted": 0, "angle_from_the_leaving_atom": 93}, {"atoms": "Si2–Si4", "group": "SiH₃", "length_ang": 2.356, "bond_order": 0.92, "charge": 0.3, "angle_from_the_leaving_atom": 128}, {"atoms": "Si2–O6", "group": "O(O)", "length_ang": 1.886, "bond_order": 0.43, "charge": -0.49, "hydrogen_bonds_accepted": 1, "angle_from_the_leaving_atom": 81}]}, {"point": "saddle 2", "what": "Between the two ends of its descents, H5–O6 forms, Si2–H5 breaks, O6–O7 breaks and H26 moves from O13 to O10.", "unstable_mode_per_cm": "544i", "that_mode_mostly_changes": ["H5–O6", "O6–O7"], "free_energy_at_25_C_kJ_per_mol": {"ωB97M-V": 76.2, "PBE0-D3(BJ)": 57.3, "r²SCAN-D4": 21.2, "LC-ωPBE-D3(BJ)": 92.7, "ωB97M-V in C-PCM": 85.7}, "energy_without_thermal_terms_by_ωB97M-V_kJ_per_mol": 23.1, "centre": "Si2", "centre's_charge": 1.39, "centre's_neighbours": [{"atoms": "Si2–H5", "group": "H, which leaves", "length_ang": 1.576, "bond_order": 0.57, "charge": -0.19}, {"atoms": "Si2–F1", "group": "F", "length_ang": 1.667, "bond_order": 0.55, "charge": -0.59, "hydrogen_bonds_accepted": 1, "angle_from_the_leaving_atom": 91}, {"atoms": "Si2–F3", "group": "F", "length_ang": 1.667, "bond_order": 0.53, "charge": -0.62, "hydrogen_bonds_accepted": 0, "angle_from_the_leaving_atom": 162}, {"atoms": "Si2–Si4", "group": "SiH₃", "length_ang": 2.35, "bond_order": 0.9, "charge": 0.31, "angle_from_the_leaving_atom": 96}, {"atoms": "Si2–O6", "group": "O(O)", "length_ang": 1.702, "bond_order": 0.66, "charge": -0.53, "hydrogen_bonds_accepted": 1, "angle_from_the_leaving_atom": 66}], "other_changing_bonds": [{"atoms": "H5–O6", "length_ang": 1.789, "bond_order": 0.18}, {"atoms": "O6–O7", "length_ang": 1.659, "bond_order": 0.69}]}, {"point": "the products' complex", "molecules": "Si₂H₄OF₂ + C₂H₄O₂ + 3 H₂O", "free_energy_at_25_C_kJ_per_mol": {"ωB97M-V": -443.3, "PBE0-D3(BJ)": -438.6, "r²SCAN-D4": -439.1, "LC-ωPBE-D3(BJ)": -443.8, "ωB97M-V in C-PCM": -436.8}, "energy_without_thermal_terms_by_ωB97M-V_kJ_per_mol": -506.4, "centre": "Si2", "centre's_charge": 1.62, "centre's_neighbours": [{"atoms": "Si2–H5", "group": "H(O), which leaves", "length_ang": 2.317, "bond_order": 0, "charge": 0.39}, {"atoms": "Si2–F1", "group": "F", "length_ang": 1.619, "bond_order": 0.62, "charge": -0.58, "hydrogen_bonds_accepted": 0}, {"atoms": "Si2–F3", "group": "F", "length_ang": 1.619, "bond_order": 0.62, "charge": -0.59, "hydrogen_bonds_accepted": 0}, {"atoms": "Si2–Si4", "group": "SiH₃", "length_ang": 2.338, "bond_order": 0.93, "charge": 0.34}, {"atoms": "Si2–O6", "group": "OH", "length_ang": 1.613, "bond_order": 0.83, "charge": -0.92, "hydrogen_bonds_accepted": 1}]}], "barrier": {"at_25_C_kJ_per_mol": {"ωB97M-V": 76.2, "PBE0-D3(BJ)": 57.3, "r²SCAN-D4": 22.6, "LC-ωPBE-D3(BJ)": 92.7, "ωB97M-V in C-PCM": 85.7}, "range_over_the_methods_kJ_per_mol": 70.1, "that_range_as_percent_of_ωB97M-V's_barrier": 92, "by_ωB97M-V_it_runs": "from the separate reactants to saddle 2", "its_parts_by_ωB97M-V_kJ_per_mol": {"energy_in_a_vacuum": 37.0, "the_continuum": -13.9, "zero_point_energy": 0.4, "thermal_enthalpy": -0.4, "minus_T_times_entropy": 53.0}, "the_same_rise_by_the_structures'_B3LYP-D4_kJ_per_mol": 54.7}, "rates": [{"celsius": 25, "barrier_by_ωB97M-V_kJ_per_mol": 76.2, "log10_of_the_rate_per_second_with_1_mol_per_L_of_etchant": {"ωB97M-V": -0.5, "PBE0-D3(BJ)": 2.8, "r²SCAN-D4": 8.8, "LC-ωPBE-D3(BJ)": -3.5, "ωB97M-V in C-PCM": -2.2}, "log10_of_the_dilute_rate_constant_from_the_separate_reactants_by_ωB97M-V_L_per_mol_s": -0.5}, {"celsius": 80, "barrier_by_ωB97M-V_kJ_per_mol": 86.5, "log10_of_the_rate_per_second_with_1_mol_per_L_of_etchant": {"ωB97M-V": 0.1, "PBE0-D3(BJ)": 2.9, "r²SCAN-D4": 8.2, "LC-ωPBE-D3(BJ)": -2.4, "ωB97M-V in C-PCM": -1.3}}], "net_reaction": {"about": "That bond's reaction with the neutral reagent, between separate molecules in the continuum with no explicit water, each at 1 mol/L but for water, which is pure. The path's own products may differ from these, as by taking up water. Against eight measured equilibria, ωB97M-V's net reactions are 28 kJ/mol (109%) too favourable for the four in which HF replaces a borate's OH, and 6 (47%) off on average for the rest.", "smiles": "CC(=O)OO + F[SiH](F)[SiH3] >> CC(=O)O + O[Si](F)(F)[SiH3]", "free_energy_at_25_C_kJ_per_mol": {"ωB97M-V": -458.3, "PBE0-D3(BJ)": -449.0, "r²SCAN-D4": -445.9, "LC-ωPBE-D3(BJ)": -459.6, "CCSD(T)": -467.3, "ωB97M-V in C-PCM": -454.2}, "energy_without_thermal_terms_by_ωB97M-V_kJ_per_mol": -465.2}, "starts_in_the_search": 7885, "series": ["Si–H, with F or SiH₃ on the centre, in which what changes is the number of SiH₃ groups on the centre", "Si(SiH₃)–H, with H or F on the centre, in which what changes is the number of F groups on the centre", "Si(SiH₃)F₂–H with each etchant"], "structures_ang": {"the separate cluster": ["F 0.744 1.172 1.769", "Si -0.167 1.025 0.436", "F 0.447 2.118 -0.592", "Si 0.087 -1.126 -0.465", "H -1.520 1.492 0.795", "H -0.664 -1.192 -1.743", "H 1.530 -1.375 -0.700", "H -0.457 -2.113 0.500"], "the reactants' complex": ["F -0.622 0.402 -1.234", "Si 0.683 1.224 -1.739", "F 0.013 2.190 -2.880", "Si 2.216 -0.162 -2.843", "H 1.114 2.176 -0.704", "O 0.179 0.506 2.291", "O -0.632 1.503 1.666", "C -1.863 1.060 1.328", "C -2.673 2.174 0.741", "O -2.244 -0.079 1.508", "O 1.651 -0.256 0.239", "O 0.913 -2.809 0.126", "O -1.083 -2.577 1.973", "H 1.817 -1.579 -2.662", "H 3.569 0.055 -2.273", "H 2.244 0.156 -4.294", "H -0.703 -2.643 2.862", "H -3.346 2.555 1.526", "H -2.039 2.995 0.384", "H -3.286 1.772 -0.077", "H 0.775 0.222 1.526", "H 2.600 -0.198 0.432", "H 0.161 -2.783 0.773", "H 1.441 -1.232 0.160", "H -1.396 -1.649 1.899", "H 0.510 -3.024 -0.729"], "saddle 1": ["F -2.427 -0.422 -3.300", "Si -1.611 -0.396 -1.833", "F -2.682 -1.358 -1.053", "Si 0.377 -1.412 -2.555", "H -1.771 1.052 -1.589", "O -0.711 -0.117 0.021", "O -0.394 -1.283 0.785", "C 0.910 -1.325 1.146", "C 1.208 -2.591 1.887", "O 1.707 -0.452 0.873", "O -1.694 1.427 1.593", "O 1.480 2.036 -0.437", "O -0.256 3.510 1.028", "H 1.377 -0.347 -2.837", "H 0.142 -2.175 -3.809", "H 0.952 -2.335 -1.546", "H -1.228 0.623 0.794", "H 1.778 -3.247 1.209", "H 1.844 -2.353 2.751", "H 0.295 -3.106 2.207", "H -1.192 2.297 1.429", "H -2.627 1.591 1.377", "H 2.411 2.306 -0.417", "H 1.466 1.143 -0.028", "H 0.198 3.892 1.795", "H 0.450 3.042 0.507"], "intermediate 1": ["F 2.102 -1.483 0.277", "Si 2.348 0.019 0.958", "F 3.978 -0.364 1.296", "Si 2.907 1.720 -0.574", "H 2.001 0.150 2.395", "O 0.503 0.372 0.795", "O 0.116 0.370 -0.595", "C -0.972 1.122 -0.846", "C -1.285 1.125 -2.312", "O -1.601 1.702 0.017", "O -3.407 -0.369 1.021", "O -1.151 -1.345 1.771", "O -0.132 -3.215 0.337", "H 1.858 2.766 -0.701", "H 4.172 2.394 -0.172", "H 3.134 1.139 -1.927", "H -0.498 -0.616 1.472", "H -2.337 0.833 -2.444", "H -1.168 2.156 -2.682", "H -0.630 0.453 -2.879", "H -2.085 -1.024 1.495", "H -4.028 -0.193 1.746", "H -3.104 0.509 0.720", "H -0.544 -3.332 -0.534", "H 0.703 -2.737 0.164", "H -0.878 -2.153 1.204"], "saddle 2": ["F 0.765 -2.308 -0.127", "Si -0.502 -1.503 0.597", "F -1.446 -1.613 -0.773", "Si -1.783 -2.849 2.036", "H 0.448 -0.930 1.715", "O -0.500 0.196 0.699", "O -1.573 1.039 -0.244", "C -1.098 1.348 -1.421", "C -2.126 2.009 -2.304", "O 0.050 1.118 -1.813", "O 3.272 -1.099 -0.234", "O 1.381 1.968 1.751", "O 2.296 1.247 -0.535", "H -0.887 -3.610 2.949", "H -2.637 -1.966 2.878", "H -2.669 -3.817 1.334", "H 0.563 1.447 1.602", "H -2.425 1.273 -3.069", "H -1.661 2.866 -2.812", "H -3.013 2.325 -1.743", "H 3.794 -1.395 -0.998", "H 2.716 0.313 -0.426", "H 2.482 -1.675 -0.218", "H 1.101 2.897 1.779", "H 2.037 1.590 0.397", "H 1.413 1.130 -1.020"], "the products' complex": ["F 0.875 0.641 1.618", "Si 1.142 1.782 0.502", "F 1.657 3.022 1.407", "Si 2.803 1.160 -1.021", "H -1.136 2.157 0.307", "O -0.256 2.169 -0.203", "O 0.574 -1.326 -0.920", "C 0.305 -1.995 0.186", "C 1.497 -2.701 0.761", "O -0.816 -2.041 0.691", "O -2.542 1.988 1.001", "O -3.010 -0.529 0.084", "O -1.299 0.159 -1.975", "H 3.746 2.297 -1.168", "H 3.530 -0.021 -0.499", "H 2.182 0.857 -2.331", "H -0.968 0.996 -1.592", "H 2.327 -1.988 0.878", "H 1.829 -3.477 0.053", "H 1.248 -3.160 1.724", "H -2.796 1.060 0.767", "H -2.468 2.002 1.968", "H -2.270 -1.138 0.330", "H -3.830 -1.037 0.179", "H -0.227 -0.834 -1.311", "H -2.095 -0.043 -1.436"]}, "run_times": ["search by a learned potential (OrbMol-v2) plus a model of solvation (26 atoms): 868 s on 32 vCPUs (AMD EPYC).", "convergence of saddles, with the descents to their ends, by B3LYP-D4 in C-PCM water, in PySCF, 2 runs (26 atoms): 618 to 1,076 s each on 8 vCPUs (AMD EPYC, Intel Xeon).", "relaxation of the lowest candidates by B3LYP-D4 in C-PCM water, in PySCF, 3 runs (26 atoms): 363 to 605 s each on 8 vCPUs (AMD EPYC, Intel Xeon).", "vibrations by B3LYP-D4 in C-PCM water, in PySCF, 6 runs (18 to 26 atoms): 214 to 993 s each on 16 vCPUs (AMD EPYC, Intel Xeon).", "search by a learned potential (OrbMol-v2) plus a model of solvation, 4 runs (8 to 9 atoms): 15 to 279 s each on 4 vCPUs (AMD EPYC).", "relaxation of the lowest candidates by B3LYP-D4 in C-PCM water, in PySCF, 5 runs (8 to 18 atoms): 29 to 246 s each on 4 vCPUs (AMD EPYC).", "vibrations by B3LYP-D4 in C-PCM water, in PySCF, 4 runs (8 to 9 atoms): 50 to 85 s each on 4 vCPUs (AMD EPYC).", "search by a learned potential (OrbMol-v2) plus a model of solvation (18 atoms): 634 s on 16 vCPUs (AMD EPYC).", "def2-TZVPD single points in PySCF, in four functionals in SMD water, and in ωB97M-V also in C-PCM and a vacuum, 10 runs (8 to 26 atoms): 44 to 1,152 s each on 4 vCPUs (AMD EPYC, Intel Xeon)."]}